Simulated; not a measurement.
{"material": "amorphous SiO₂/largely crystalline HfO₂ with an oxide layer of 50% B and 50% Mg", "family": "dipole layers between amorphous silica and largely crystalline hafnia", "design": {"dopant": "Mg", "codopant": "B", "share": 50}, "added_cations_1e14_per_cm2": {"B": 3.63, "Mg": 3.63}, "method": "Learned potentials made this structure. NEP89 quenched the two films, and PET-MAD relaxed them, and then, with every mass set to 25 u, melted the middle of the stack at 5000 K, held it at 3200 K for 4.5 ps, cooled it to 1400 K in 9 ps and then to 100 K, and relaxed it. r²SCAN at 500 eV (PAW, Γ point, dipole correction) then relaxed it for up to 12 steps, towards 0.12 eV/Å. Atoms tagged 0 stayed where the potentials put them, and those tagged 2 moved as one body. The undoped stacks' and crystalline oxides' values were calculated beforehand in the DFT code, with the same PAW files. A threshold shift is the vacuum step of a blank, which is the same stack with a layer of HfO₂, less this stack's.", "check_against_measurements": "This method missed its check: for six elements, differences between mean shifts were 0.32 V off, where 0.25 was allowed and predicting no change gives 0.44. That supports a large change's direction, and not its size. The other quantities are unchecked.", "limits": "There is no silicon channel, gate metal or fixed charge, and the layer was put at the interface by hand. The potentials have no explicit long-range electrostatics. PET-MAD's energies favour large dipoles more than r²SCAN's do, so it probably exaggerates differences between layers. The slab's free faces can set its gap. The melt's height is fixed by an assumed volume for each oxide, which the added thickness mostly repeats.", "note": "This is one small glass. Its step scatters from glass to glass by 0.6 to 1.2 V, depending on the layer, so only the mean of many is a prediction. A state's shares are as the DFT code divides it among the atoms, and another division would give other shares.", "zero_of_the_shifts": "The blank only adds HfO₂ to HfO₂, which should shift nothing, yet its vacuum step lies 0.26 ± 0.05 V from that of the stack with no layer, for an unknown cause. So the zero of these shifts is unsure by about that much, and those from the blank were mostly more negative than the measured ones. This layer's mean shift is negative from the blank and positive from the stack with no layer, so the calculation doesn't show which way it moves a threshold.", "threshold_shift_of_all_cells_V": {"mean": -0.23, "standard_error": 0.079, "cells": 127, "mean_from_the_stack_with_no_layer": 0.039}, "r2SCAN": {"vacuum_step_hafnia_less_silica_eV": -0.304, "slab_gap_eV": 4.243, "highest_filled_state_shares": {"O": 0.95, "Si": 0.0, "Hf": 0.05, "Mg": 0.0, "B": 0.0}, "lowest_empty_state_shares": {"O": 0.5, "Si": 0.07, "Hf": 0.39, "Mg": 0.03, "B": 0.01}, "threshold_shift_V": -1.391, "largest_force_left_eV_per_angstrom": 0.098, "dopants": {"B": {"effective_coordination_number": 2.95, "oxygen_bond_angstrom": 1.371, "share_of_its_oxygens_on_Si": 0.36, "share_of_its_oxygens_on_Hf": 0.64}, "Mg": {"effective_coordination_number": 4.44, "oxygen_bond_angstrom": 2.039, "share_of_its_oxygens_on_Si": 0.5, "share_of_its_oxygens_on_Hf": 0.62}}, "Si_O_Si_bridges": 42, "oxygens_on_one_Si": 12, "O_O_bonds": 0}, "structure_from_the_learned_potentials": {"cell_angstrom": [10.5, 10.5, 28.0], "elements": "O O O O O Si Si O O O O O O O Si O O Si O O O Si Si Si Si O O Si O O O Si O Si O O O O O O O Si O O O Si O Si O O Si Si O O Si O Si O O Si Si O O O Si O Si O O Si O Si O O O O Hf Hf O Hf Hf O O O O O O O O Hf O O Hf Hf O Hf O Hf Hf O O O Hf O Hf Hf O Hf O Hf O O O O Hf O Hf Hf O Hf O Hf O Hf O O O O O O O O O O O O O O O Hf Hf Hf O O O O O O Mg Mg B B O Mg O B B O O O Mg O", "tags": "000100001100000111100001011101001111100100100110101111101101001110011110211212212211111222212122211111211222112122121222111211122212112221212112111111111111111111", "positions_angstrom": [[8.595, 2.858, 5.145], [7.49, 2.323, 7.456], [4.572, 2.184, 7.74], [2.263, 7.194, 12.384], [8.938, 7.068, 8.397], [7.246, 3.088, 6.046], [4.482, 1.883, 6.151], [7.182, 4.684, 6.329], [8.454, 2.494, 11.604], [4.49, 0.329, 9.565], [0.291, 10.341, 7.81], [3.583, 8.041, 5.693], [9.866, 8.601, 6.104], [5.073, 6.066, 6.258], [10.054, 2.414, 5.748], [0.688, 6.183, 14.795], [10.115, 4.614, 16.727], [5.125, 1.791, 9.308], [4.694, 3.02, 10.289], [5.875, 2.416, 5.467], [7.478, 7.368, 6.295], [3.532, 6.531, 6.298], [8.811, 2.454, 8.378], [3.376, 8.056, 13.111], [6.568, 6.095, 6.832], [8.966, 3.797, 9.22], [2.298, 9.98, 10.462], [2.954, 2.637, 13.475], [2.935, 6.519, 7.818], [3.072, 4.944, 10.059], [10.207, 0.818, 5.41], [3.209, 9.513, 6.281], [3.518, 3.884, 12.522], [9.669, 9.44, 11.684], [10.096, 2.427, 13.321], [2.319, 1.591, 12.36], [9.091, 1.161, 9.321], [2.65, 5.409, 5.484], [6.499, 6.269, 8.453], [6.662, 1.504, 9.905], [4.184, 0.282, 5.906], [2.167, 3.931, 6.025], [0.731, 5.426, 9.387], [8.343, 9.506, 7.922], [10.048, 2.59, 7.358], [7.74, 6.694, 9.498], [6.298, 1.174, 12.503], [9.527, 10.202, 8.82], [8.718, 5.868, 10.504], [0.786, 3.398, 5.321], [4.147, 4.34, 11.079], [2.045, 0.04, 11.981], [9.916, 9.294, 10.09], [4.261, 8.147, 9.981], [9.839, 5.75, 15.568], [2.064, 4.099, 7.659], [3.538, 9.528, 9.46], [3.048, 9.709, 12.957], [1.741, 9.798, 5.686], [9.898, 4.792, 10.101], [8.673, 8.107, 7.128], [3.147, 9.31, 7.883], [0.42, 10.351, 12.329], [4.918, 7.902, 12.472], [5.253, 7.291, 10.992], [3.262, 2.797, 5.62], [2.335, 5.307, 8.73], [6.813, 7.586, 10.534], [8.23, 10.304, 11.775], [7.417, 1.275, 11.363], [9.584, 8.118, 12.544], [0.245, 10.005, 6.22], [3.989, 2.836, 22.788], [5.057, 2.532, 19.168], [2.612, 9.514, 18.942], [1.548, 2.835, 22.849], [9.44, 1.106, 18.559], [2.697, 4.584, 22.423], [9.197, 8.084, 20.834], [1.0, 8.126, 18.764], [0.109, 6.334, 21.324], [9.238, 9.839, 22.784], [9.173, 7.1, 16.268], [9.955, 9.265, 15.511], [8.775, 5.143, 14.495], [6.183, 8.164, 17.562], [0.136, 2.978, 19.012], [9.237, 2.839, 22.787], [6.796, 2.836, 22.841], [2.696, 1.084, 22.422], [6.477, 1.087, 21.023], [1.896, 2.964, 14.71], [7.943, 4.586, 22.415], [9.356, 4.575, 18.697], [1.548, 9.833, 22.847], [0.11, 2.836, 21.318], [9.2, 1.092, 20.831], [10.079, 0.985, 14.679], [3.708, 0.739, 18.698], [4.174, 1.939, 14.264], [5.036, 4.466, 17.297], [5.19, 6.36, 19.22], [2.696, 8.083, 22.424], [5.682, 10.237, 14.792], [6.418, 9.972, 16.719], [5.359, 6.337, 21.314], [6.473, 4.587, 21.024], [7.944, 8.085, 22.416], [3.4, 7.969, 14.711], [6.172, 1.798, 14.436], [3.949, 1.087, 20.837], [7.521, 5.026, 17.896], [6.797, 6.337, 22.84], [3.99, 9.839, 22.794], [3.579, 5.175, 18.572], [3.948, 8.09, 20.837], [4.277, 8.22, 18.636], [7.946, 1.087, 22.414], [1.225, 1.085, 21.033], [0.112, 9.834, 21.317], [4.064, 6.78, 17.061], [6.403, 3.1, 17.88], [1.281, 8.269, 16.729], [5.359, 2.836, 21.315], [10.4, 6.354, 19.14], [2.58, 2.027, 17.686], [10.487, 9.877, 19.14], [1.223, 4.587, 21.037], [1.55, 6.334, 22.855], [3.992, 6.337, 22.791], [2.237, 4.863, 17.105], [6.798, 9.837, 22.842], [10.246, 1.697, 16.549], [5.271, 9.941, 19.263], [9.194, 4.592, 20.832], [3.946, 4.59, 20.834], [9.238, 6.336, 22.796], [8.17, 0.783, 14.509], [1.225, 8.081, 21.035], [6.098, 6.241, 17.018], [5.358, 9.837, 21.318], [1.363, 3.136, 16.659], [4.29, 10.092, 17.032], [6.475, 8.087, 21.025], [6.616, 5.87, 15.171], [7.674, 8.741, 15.382], [10.271, 4.046, 11.536], [6.208, 1.689, 16.53], [2.437, 6.674, 15.887], [3.623, 10.021, 15.112], [0.831, 9.239, 15.864], [9.608, 2.981, 12.188], [2.564, 6.872, 19.015], [7.204, 9.682, 13.644], [5.144, 5.647, 11.166], [8.9, 8.339, 15.735], [7.408, 4.88, 14.676], [8.17, 2.733, 18.748], [1.487, 10.265, 15.291], [8.045, 0.075, 17.73], [0.485, 6.797, 12.928], [6.925, 3.639, 14.429]]}, "structure_after_r2SCAN": {"cell_angstrom": [10.5, 10.5, 28.0], "elements": "O O O O O Si Si O O O O O O O Si O O Si O O O Si Si Si Si O O Si O O O Si O Si O O O O O O O Si O O O Si O Si O O Si Si O O Si O Si O O Si Si O O O Si O Si O O Si O Si O O O O Hf Hf O Hf Hf O O O O O O O O Hf O O Hf Hf O Hf O Hf Hf O O O Hf O Hf Hf O Hf O Hf O O O O Hf O Hf Hf O Hf O Hf O Hf O O O O O O O O O O O O O O O Hf Hf Hf O O O O O O Mg Mg B B O Mg O B B O O O Mg O", "tags": "000100001100000111100001011101001111100100100110101111101101001110011110211212212211111222212122211111211222112122121222111211122212112221212112111111111111111111", "positions_angstrom": [[8.595, 2.858, 5.145], [7.49, 2.323, 7.456], [4.572, 2.184, 7.74], [2.386, 7.422, 12.094], [8.938, 7.068, 8.397], [7.246, 3.088, 6.046], [4.482, 1.883, 6.151], [7.182, 4.684, 6.329], [8.478, 2.588, 11.51], [4.536, 0.391, 9.57], [0.291, 10.341, 7.81], [3.583, 8.041, 5.693], [9.866, 8.601, 6.104], [5.073, 6.066, 6.258], [10.054, 2.414, 5.748], [0.794, 6.294, 14.46], [10.181, 4.822, 16.379], [5.172, 1.846, 9.281], [4.817, 3.13, 10.221], [5.875, 2.416, 5.467], [7.478, 7.368, 6.295], [3.532, 6.531, 6.298], [8.811, 2.454, 8.378], [3.441, 8.28, 12.91], [6.568, 6.095, 6.832], [8.947, 3.85, 9.141], [2.266, 10.123, 10.315], [2.986, 2.763, 13.328], [2.935, 6.519, 7.818], [3.054, 4.934, 10.057], [10.207, 0.818, 5.41], [3.209, 9.513, 6.281], [3.663, 4.006, 12.464], [9.735, 9.523, 11.625], [10.158, 2.561, 13.19], [2.318, 1.79, 12.156], [9.13, 1.173, 9.326], [2.65, 5.409, 5.484], [6.499, 6.269, 8.453], [6.734, 1.564, 9.781], [4.184, 0.282, 5.906], [2.167, 3.931, 6.025], [0.726, 5.495, 9.316], [8.343, 9.506, 7.922], [10.048, 2.59, 7.358], [7.739, 6.718, 9.483], [6.309, 1.208, 12.306], [9.527, 10.202, 8.82], [8.704, 5.882, 10.483], [0.786, 3.398, 5.321], [4.236, 4.435, 11.009], [2.064, 0.228, 11.82], [9.962, 9.28, 10.047], [4.302, 8.247, 9.915], [9.909, 5.897, 15.179], [2.064, 4.099, 7.659], [3.554, 9.616, 9.425], [3.15, 9.93, 12.722], [1.741, 9.798, 5.686], [9.893, 4.844, 10.012], [8.673, 8.107, 7.128], [3.147, 9.31, 7.883], [0.458, 10.493, 12.208], [5.014, 8.075, 12.374], [5.301, 7.413, 10.917], [3.262, 2.797, 5.62], [2.335, 5.307, 8.73], [6.863, 7.694, 10.464], [8.302, 10.39, 11.668], [7.487, 1.346, 11.239], [9.675, 8.202, 12.472], [0.245, 10.005, 6.22], [4.155, 3.159, 22.404], [5.19, 2.905, 18.817], [2.733, 9.82, 18.624], [1.713, 3.158, 22.465], [9.54, 1.397, 18.243], [2.863, 4.908, 22.039], [9.363, 8.407, 20.45], [1.124, 8.418, 18.429], [0.274, 6.657, 20.94], [9.404, 10.163, 22.401], [9.259, 7.259, 15.842], [10.021, 9.454, 15.177], [8.843, 5.245, 14.135], [6.292, 8.41, 17.243], [0.278, 3.312, 18.608], [9.403, 3.162, 22.403], [6.962, 3.16, 22.458], [2.862, 1.407, 22.038], [6.642, 1.41, 20.64], [1.952, 3.177, 14.514], [8.109, 4.909, 22.032], [9.439, 4.898, 18.338], [1.713, 10.156, 22.464], [0.276, 3.159, 20.935], [9.365, 1.416, 20.447], [10.085, 1.127, 14.52], [3.83, 1.013, 18.361], [4.157, 1.943, 14.076], [5.157, 4.76, 16.899], [5.332, 6.643, 18.845], [2.862, 8.406, 22.041], [5.728, 10.418, 14.576], [6.511, 10.226, 16.478], [5.524, 6.66, 20.93], [6.638, 4.91, 20.641], [8.109, 8.409, 22.033], [3.377, 8.216, 14.492], [6.201, 1.982, 14.196], [4.115, 1.41, 20.453], [7.63, 5.334, 17.49], [6.962, 6.66, 22.456], [4.155, 10.162, 22.41], [3.74, 5.45, 18.23], [4.114, 8.414, 20.454], [4.387, 8.502, 18.26], [8.112, 1.41, 22.03], [1.391, 1.409, 20.649], [0.278, 10.157, 20.934], [4.18, 7.043, 16.701], [6.527, 3.412, 17.521], [1.338, 8.472, 16.4], [5.525, 3.159, 20.932], [10.525, 6.655, 18.76], [2.72, 2.34, 17.414], [10.627, 10.192, 18.763], [1.389, 4.91, 20.653], [1.715, 6.657, 22.471], [4.158, 6.66, 22.407], [2.326, 5.131, 16.816], [6.963, 10.16, 22.458], [10.327, 1.928, 16.306], [5.451, 10.257, 18.863], [9.36, 4.916, 20.448], [4.111, 4.914, 20.451], [9.404, 6.659, 22.412], [8.157, 0.989, 14.329], [1.39, 8.404, 20.652], [6.206, 6.523, 16.594], [5.524, 10.16, 20.935], [1.418, 3.404, 16.465], [4.359, 10.317, 16.73], [6.64, 8.411, 20.642], [6.701, 6.094, 14.736], [7.738, 8.922, 15.096], [10.33, 4.094, 11.398], [6.244, 1.942, 16.253], [2.485, 6.862, 15.624], [3.685, 10.323, 14.837], [0.9, 9.441, 15.544], [9.647, 3.075, 12.067], [2.701, 7.164, 18.647], [7.162, 9.844, 13.415], [5.179, 5.774, 11.05], [8.974, 8.508, 15.366], [7.456, 5.061, 14.281], [8.285, 3.059, 18.413], [1.539, 10.498, 15.017], [8.157, 0.367, 17.418], [0.641, 6.938, 12.647], [6.916, 3.833, 14.038]]}, "run_times": ["melt and quench of 2 cells with the learned potential PET-MAD, 64 runs (162 atoms): 2,674 to 4,575 s each on 4 vCPUs (AMD EPYC, Intel Xeon).", "r²SCAN relaxation, 128 runs (162 atoms): 99 to 1,332 s each on 16 vCPUs (AMD EPYC, Intel Xeon).", "HSE06 single point, 4 runs (162 atoms): 365 to 832 s each on 16 vCPUs (AMD EPYC, Intel Xeon)."]}